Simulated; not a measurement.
{"formula": "U(PO4)(OH)", "space_group": "Cmce", "property": "magnetic ground state among collinear orders", "method": {"name": "r²SCAN+U (U = 1 eV on uranium)", "program": "dft", "known_error": "On oxides and halides of Ce and uranium we have tested it on only two measured magnets, which are too few to give its error."}, "notes": ["The moments are spins alone, and a site's is that within a sphere whose radius is about 0.4 of its atom's shortest bond.", "The values with spin–orbit coupling rest on a further run, with no atom moved and the spins started along c. All the others leave it out. A small change in an actinide's spin doesn't show that the coupling matters little.", "The moments on uranium are the spins alone, without the orbital moment, which opposes the spin and is usually as large or larger. The real moments on uranium, and their order, may be quite different, or they may vanish.", "In our tests on UO₂, CeO₂ and CeF₃, the gap in r²SCAN+U was about 1 to 3 eV too narrow (against the measured gaps in Chen and Kaltsoyannis, J. Phys. Chem. C 126, 11426, 2022; Lukens et al., Chemical Science, 2023; and Itoh et al., Journal of Luminescence, 2009).", "With spin–orbit coupling a gap in r²SCAN+U is usually too narrow, so it needn't be nearer the real one than the gap without."], "caution": "Some of these results are doubtful; see the notes after them.", "structure": {"cell": {"a": 7.013, "b": 9.208, "c": 12.359}, "sites": [["U", "8f", 0, 0.1904, 0.0679], ["H", "8f", 0, 0.1007, 0.8366], ["P", "8f", 0, 0.0923, 0.3623], ["O", "8f", 0, 0.0621, 0.9094], ["O", "8f", 0, 0.0718, 0.6405], ["O", "8f", 0, 0.1571, 0.2489], ["O", "16g", 0.1723, 0.1551, 0.427]], "relaxed_in": "r²SCAN+U (U = 1 eV on uranium)", "starting_structure": "a measured one from the Crystallography Open Database"}, "values": {"magnetic_order": "antiferromagnetic", "kind_of_order_is_decided_in_this_method": true, "net_moment_μB_per_formula_unit": 0.0, "site_moments_μB": {"U": [1.69, -1.69]}, "with_spin_orbit": {"sizes_of_spin_moments_μB": {"U": 1.6}}, "without_it_on_the_same_k_points": {"sizes_of_spin_moments_μB": {"U": 1.69}}, "list_of_orders": [{"order": "the ground state's order (spins opposed in none of the U–U pairs at 3.89 Å, all at 4.04 Å and none at 5.71 Å)", "energy_meV_per_magnetic_atom": -1.6}, {"order": "spins opposed in none of the U–U pairs at 3.89 Å, all at 4.04 Å and all at 5.71 Å", "energy_meV_per_magnetic_atom": -1.6}, {"order": "spins opposed in all of the U–U pairs at 3.89 Å, all at 4.04 Å and none at 5.71 Å", "energy_meV_per_magnetic_atom": -1.3}, {"order": "spins opposed in all of the U–U pairs at 3.89 Å, all at 4.04 Å and all at 5.71 Å", "energy_meV_per_magnetic_atom": -1.1}, {"order": "parallel spins", "energy_meV_per_magnetic_atom": 0}]}, "ground_state": {"method": "r²SCAN+U", "program": "dft", "energy_above_hull_meV_per_atom": 0}, "notes_on_the_results": {"notes": ["By their coarse meshes of k-points, the list's energies can be several meV off.", "Spins are parallel out to 3.89 Å, and opposed in all of the U–U pairs at 4.04 Å and in none at 5.71 Å. The spins form (010) layers 1.1 to 3.5 Å apart, two up and two down.", "This is the lowest state found from 12 collinear starts. The list's distances and energies, per U, are from rougher runs with fewer k-points, on the structure relaxed from parallel spins. With the full k-points, and relaxed only where that promised a gain, this state lies 1.6 meV per U below parallel spins. Relaxing this order promised next to no gain, so its structure is the one to which the parallel start relaxed. The list leaves out further states, from −0.9 up.", "The electrons with a U may settle in several states, and this is the lowest that a search found in this cell.", "The ground state's band edges weren't searched for again with spin–orbit coupling, so its gap with that may be too wide."]}}